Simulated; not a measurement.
{"formula": "Ti5Ir6Zn", "space_group": "Immm", "property": "orbital make-up of the electronic states", "method": {"name": "r²SCAN, with Löwdin's projections of the states", "program": "our DFT code", "known_error": "In our tests on 61 crystals, our DFT code and VASP agreed within 0.05 eV on a centre and 1 point on a share nine times in ten, but another choice of orbitals often changes a share by 10 to 60% of itself, and typically moves a centre by 0.1 eV, or by 0.3 for an early metal's d and 0.7 for a metal's p."}, "notes": ["Our DFT code projects the states on free atoms' orbitals, made orthogonal by Löwdin's method, and our own script averages over energy, so counts and shares are approximate.", "A shell's centre is the mean energy of the middle 80% of its filled states, over all its element's atoms, and its marks are the means around their 10% and 90% points. Its count includes its share of the bonds, so a formally empty shell has one too.", "In our tests against measurement (in arXiv:1505.05245 and arXiv:2007.11150), r²SCAN put the d states of Zn and Cd 1.6 to 3.2 eV too high.", "Energies are from the Fermi level, and states are counted down to −12 eV, or −17 for Ti 3d and Zn 3d. A shell may have gaps between its marks, so its centre is a mean and needn't be a level. Weight in a distant band can pull a mark far out, and the centre too.", "Densities of states are of both spins, and are converged to about 5%, except beside narrow peaks and in dips. Those at the Fermi level are averaged over about 0.1 eV, so beside a steep edge they take in its tail.", "The rest of the states lies in shells that aren't named, such as most elements' outer s, or in no orbital, as between the atoms. Most metals' empty p shells aren't projected on, so their neighbours' counts and shares take in part of that weight.", "These states are calculated without spin–orbit coupling, which would split Ir 5d."], "structure": {"cell": {"a": 4.148, "b": 6.809, "c": 12.435}, "sites": [["Ti", "2a", 0, 0, 0], ["Ti", "4i", 0, 0, 0.3353], ["Ti", "4j", 0.5, 0, 0.1627], ["Ir", "4h", 0, 0.2462, 0.5], ["Ir", "8l", 0, 0.2536, 0.1681], ["Zn", "2d", 0.5, 0, 0.5]], "relaxed_in": "r²SCAN", "starting_structure": "a calculated one from the Alexandria database"}, "values": {"filled_shells": {"Ti 3d": {"electrons_per_atom": 2.8, "centre_eV": -2.99, "lower_mark_eV": -5.4, "upper_mark_eV": -0.4}, "Ir 5d": {"electrons_per_atom": 8.0, "centre_eV": -3.54, "lower_mark_eV": -5.4, "upper_mark_eV": -1.6}, "Zn 3d": {"electrons_per_atom": 9.9, "centre_eV": -7.45, "lower_mark_eV": -7.6, "upper_mark_eV": -6.3}}, "states_at_the_fermi_level_per_eV_per_atom": 0.72, "mean_states_per_eV_per_atom_in_ranges_from_the_fermi_level": {"−1.5 to 0 eV": 0.5, "−0.3 to 0 eV": 0.58, "0 to 0.3 eV": 0.65, "0 to 1.5 eV": 1.09}, "shares_at_the_fermi_level_percent": {"Ti 3d": 64, "Ir 5d": 23, "the rest": 13}, "states_at_the_fermi_level_per_eV_per_atom_of_its_element": {"Ti 3d": 1.11, "Ir 5d": 0.33, "Zn 3d": 0.01}}, "ground_state": {"method": "r²SCAN", "program": "our DFT code", "energy_above_hull_meV_per_atom": 24, "magnetic_order": "none"}, "notes_on_the_results": {"notes": ["Within 1.5 eV of the Fermi level the density of states, per eV and atom and averaged over about 0.1 eV, is highest (1.57) at +1.25 eV. Within 1.5 eV of the Fermi level it is lowest (0.39) at −0.45 eV."]}, "run_times": {"this_property": ["Our DFT code, r²SCAN single point with density of states (12 atoms, 9×9×9 k-mesh, 17×17×17 k-mesh for the density of states): 74 s on 16 vCPUs (AMD EPYC)."]}}